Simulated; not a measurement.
{"formula": "Bi2MnTiO6", "space_group": "R3", "property": "altermagnetism and spin splitting", "method": {"name": "r²SCAN+U (U = 1.7 eV on Mn and 1.4 eV on Ti)", "program": "dft", "known_error": "Its classing of a given order agreed with a second analysis for all 137 antiferromagnets in our tests, so it is as sure as the calculated order and structure."}, "notes": ["These values belong to the calculated collinear order, which may well not be the real one, and another order would have others.", "The values leave out spin–orbit coupling.", "The remaining notes are on the crystal's structure and ground state.", "In our tests on oxides, the gap in r²SCAN with a U missed measured ones by 0.5 eV on average, and was about as often too wide as too narrow.", "With spin–orbit coupling a gap in r²SCAN+U is usually too narrow, so it needn't be nearer the real one than the gap without.", "r²SCAN+U can choose the wrong magnetic order, or give one to a crystal that really has none."], "values": {"is_altermagnet": false, "largest_spin_moment_within_a_sphere_μB": 4.13}, "structure": {"cell": {"a": 5.677, "c": 14.164}, "sites": [["Bi", "3a", 0, 0, 0], ["Bi", "3a", 0, 0, 0.496], ["Mn", "3a", 0, 0, 0.7207], ["Ti", "3a", 0, 0, 0.2161], ["O", "9b", -0.0018, 0.5672, 0.9429], ["O", "9b", 0.0985, 0.3733, 0.7811]], "relaxed_in": "r²SCAN+U (U = 1.7 eV on Mn and 1.4 eV on Ti)", "starting_structure": "a calculated one from the Alexandria database"}, "ground_state": {"method": "r²SCAN+U", "program": "dft", "energy_above_hull_meV_per_atom": 22, "magnetic_order": "antiferromagnetic"}, "notes_on_the_results": {"notes": ["In the calculated order, spins are opposed in 2/3 of the Mn–Mn pairs at 5.68 Å and in 1/3 at 5.75 Å. The real crystal's pattern can be another.", "It isn't an altermagnet, since a translation takes one spin's atoms to the other's, which makes the two spins' bands the same at every k-point. None of the orders that were searched is one."]}}